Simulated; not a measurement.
{"material": "amorphous Al₀.₉Hf₀.₁O₁.₅₅ on monolayer MoTe₂", "family": "amorphous insulators on monolayer channels", "design": {"channel": "MoTe2", "host": "Al", "guest": "Hf", "share": 0.1, "nitrogen": 0}, "what": "one periodic stack of amorphous Al₀.₉Hf₀.₁O₁.₅₅ and monolayer MoTe₂, with two interfaces", "formula": "Al58Hf6Mo12H8O103Te24", "method": "A stack is periodic, with one perfect trigonal prismatic sheet of 12 formula units between the two faces of a film of the insulator. The film was melted and quenched alone by the learned potential PET-MAD, with every mass set to 25 u, and four hydrogens on each face, which extra anions balance (two H₂O in an oxide). Restraints kept it within 21 Å, the anions apart, and each hydrogen on an anion near its face. That potential, with D3's dispersion, laid the sheet on the film and set the stack's height. Then r²SCAN+rVV10 relaxed its atoms for up to about eight steps at Γ, and r²SCAN at one other k-point lined up the sheet and the film's middle by the potentials at their atoms. The insulator's edges are medians over 6 cells of the glass alone, which PET-MAD quenched and r²SCAN relaxed. They are from PBE0 with 1/ε∞ of exact exchange, in one snapshot of PET-MAD's zero-point and 300 K vibrations. The sheet is cut from the 2H crystal, as r²SCAN+rVV10 relaxes that. Its edges are the free sheet's in HSE06, each moved as spin–orbit coupling moves r²SCAN's. The code is our DFT code, but for the crystal, the spin–orbit shifts and the glass's ε∞, which are VASP's.", "check_against_measurements": {"summary": "This method failed its check, against 20 barriers for holes by photoemission on MoS₂ and WS₂ of one or more layers. A change of insulator was 1.31 eV off (root mean square), where 0.5 was allowed and predicting no change gives 1.28. The values were 1.0 eV off, and the worst, one each of TiO₂ and ZnO, 2.5 eV. Three changes of channel on silica were 0.95 eV off, against 0.57. Six conduction edges by internal photoemission were from 0.4 eV too low to 1.4 eV too high. These figures are from before hydrogen was tethered to the anions in the melt. The channel's gap, which the barrier for electrons subtracts, is unchecked, as are the density, the permittivity and the bonds.", "properties": {}}, "caveats": ["The barriers rest on the dipoles of the film's faces, which the potential and the assumed amount of hydrogen set, and the standard errors leave that out. The potential feels no long-range field, and nothing keeps a film unpolarised. So a stack's barriers are for the film's middle, between faces whose own can differ by 2 eV. An insulator that is grown on a sheet may meet it quite differently, and its screening of the sheet's gap isn't included.", "A stack has a gap if r²SCAN gives it over 0.3 eV at its one k-point. The others are averaged in, and the mean is unsound if they are the majority.", "By our own rule, a cell is partly crystallised if its cations' strongest Bragg peak is over half a perfect crystal's. Glassy ones have 0.15 to 0.4 of it, and some lie between.", "The hybrid's gaps of these glasses can miss those of real films by about 2 eV either way. Silica's is 9.9 eV against a measured 8.9 (Afanas'ev and Stesmans, 2000).", "The quick quench leaves defects in some films, such as molecules of water, or silicon with under four anions."], "this_stack": {"electron_barrier_ev": 1.391, "hole_barrier_ev": 4.342, "r2scan_gap_at_one_k_point_ev": 1.52}, "mean_of_all_stacks": {"electron_barrier_ev": 1.473, "hole_barrier_ev": 4.26, "percent_with_a_gap": 100.0}, "partly_crystallised": false, "strongest_bragg_peak_of_the_cations": 0.177, "closest_pair_across_without_hydrogen": {"atoms": "Te–O", "angstrom": 3.06}, "hydrogens_on_no_anion": 0, "oxygens_with_two_or_more_hydrogens": 0, "quench_ps": 14.1, "structure_from_learned_potential": {"lattice_angstrom": [[12.271, 0.0, 0.0], [-6.135, 10.627, 0.0], [0.0, 0.0, 25.717]], "sites_fractional": [["Mo", 0.1572, 0.6577, 0.0525], ["Te", 0.8259, 0.3256, 0.983], ["Te", 0.8246, 0.3223, 0.1236], ["Mo", 0.3237, 0.9911, 0.0529], ["Te", 0.9893, 0.6568, 0.9838], ["Te", 0.993, 0.6591, 0.1237], ["Mo", 0.1579, 0.158, 0.0543], ["Te", 0.8221, 0.8216, 0.9842], ["Te", 0.8245, 0.8245, 0.1241], ["Mo", 0.3242, 0.491, 0.0544], ["Te", 0.9914, 0.1567, 0.9834], ["Te", 0.9904, 0.1572, 0.1234], ["Mo", 0.4885, 0.8233, 0.0529], ["Te", 0.1586, 0.4901, 0.9832], ["Te", 0.1569, 0.4919, 0.1229], ["Mo", 0.4898, 0.323, 0.0564], ["Te", 0.1563, 0.991, 0.9834], ["Te", 0.1587, 0.9914, 0.1236], ["Mo", 0.6563, 0.6574, 0.0555], ["Te", 0.3262, 0.3244, 0.9854], ["Te", 0.3235, 0.3247, 0.1252], ["Mo", 0.8246, 0.9901, 0.0532], ["Te", 0.4899, 0.6568, 0.9845], ["Te", 0.489, 0.6582, 0.1243], ["Mo", 0.6591, 0.1577, 0.0527], ["Te", 0.3235, 0.8247, 0.9824], ["Te", 0.322, 0.8241, 0.1221], ["Mo", 0.8262, 0.4906, 0.0552], ["Te", 0.4921, 0.1602, 0.9847], ["Te", 0.4917, 0.1547, 0.1234], ["Mo", 0.9907, 0.8243, 0.0539], ["Te", 0.6574, 0.4879, 0.9882], ["Te", 0.6578, 0.4909, 0.1256], ["Mo", 0.9913, 0.3238, 0.0531], ["Te", 0.6577, 0.9898, 0.9831], ["Te", 0.6557, 0.9884, 0.1216], ["Al", 0.6261, 0.6075, 0.5257], ["O", 0.4198, 0.406, 0.2953], ["O", 0.2894, 0.6878, 0.3921], ["O", 0.0667, 0.0859, 0.6938], ["O", 0.7505, 0.2792, 0.4566], ["O", 0.0868, 0.1254, 0.5961], ["O", 0.6194, 0.8567, 0.5409], ["O", 0.9501, 0.2205, 0.468], ["Al", 0.5738, 0.8146, 0.3433], ["Al", 0.5634, 0.9713, 0.2532], ["Al", 0.8995, 0.6369, 0.3658], ["O", 0.1995, 0.3414, 0.5527], ["O", 0.7442, 0.8525, 0.7307], ["Al", 0.3341, 0.4292, 0.5147], ["O", 0.7876, 0.1333, 0.3566], ["O", 0.192, 0.4689, 0.7971], ["Al", 0.3527, 0.2382, 0.2843], ["O", 0.1557, 0.3417, 0.6599], ["O", 0.8741, 0.5909, 0.6048], ["O", 0.7162, 0.0271, 0.4451], ["O", 0.1299, 0.757, 0.5723], ["Al", 0.4284, 0.3138, 0.7806], ["Hf", 0.8945, 0.0962, 0.4084], ["O", 0.165, 0.1824, 0.4699], ["O", 0.2612, 0.4894, 0.2442], ["O", 0.4955, 0.5967, 0.4076], ["Al", 0.2243, 0.0777, 0.4715], ["O", 0.4689, 0.5786, 0.5351], ["O", 0.3669, 0.2977, 0.6104], ["O", 0.3831, 0.1402, 0.4509], ["Al", 0.0055, 0.8198, 0.7907], ["O", 0.0729, 0.7671, 0.8437], ["Al", 0.6851, 0.3552, 0.5048], ["Al", 0.3779, 0.8253, 0.439], ["Al", 0.8442, 0.2568, 0.5058], ["O", 0.0764, 0.203, 0.3778], ["O", 0.9744, 0.8571, 0.6243], ["Al", 0.5884, 0.3238, 0.6908], ["O", 0.8901, 0.9568, 0.5256], ["Al", 0.2169, 0.7444, 0.3501], ["O", 0.8881, 0.0023, 0.3321], ["O", 0.862, 0.7226, 0.3158], ["O", 0.9655, 0.1579, 0.2703], ["O", 0.9384, 0.2385, 0.5629], ["Al", 0.0276, 0.3835, 0.7812], ["O", 0.437, 0.0052, 0.7723], ["O", 0.1811, 0.9316, 0.7532], ["O", 0.6995, 0.7775, 0.3565], ["O", 0.2256, 0.7162, 0.7812], ["O", 0.721, 0.7043, 0.577], ["O", 0.6582, 0.1609, 0.8307], ["Hf", 0.746, 0.3553, 0.8055], ["Hf", 0.0362, 0.1687, 0.5271], ["Al", 0.6879, 0.9345, 0.6867], ["Al", 0.4326, 0.0667, 0.3396], ["Al", 0.4995, 0.3316, 0.5739], ["O", 0.5845, 0.1661, 0.3783], ["Al", 0.268, 0.3966, 0.292], ["O", 0.0652, 0.967, 0.3415], ["O", 0.6465, 0.6467, 0.2443], ["Al", 0.5241, 0.0282, 0.7072], ["O", 0.8308, 0.3889, 0.5368], ["O", 0.2779, 0.4457, 0.3591], ["Al", 0.4807, 0.5684, 0.837], ["O", 0.3609, 0.1542, 0.3351], ["O", 0.6818, 0.6158, 0.6721], ["O", 0.4859, 0.9775, 0.4843], ["O", 0.2598, 0.2066, 0.7728], ["Al", 0.152, 0.8424, 0.5059], ["O", 0.9679, 0.4773, 0.8119], ["Al", 0.8854, 0.8281, 0.4734], ["Al", 0.8902, 0.8641, 0.3591], ["Al", 0.427, 0.0773, 0.5055], ["O", 0.5563, 0.7826, 0.6662], ["O", 0.0661, 0.2571, 0.7675], ["O", 0.653, 0.9303, 0.2961], ["O", 0.632, 0.023, 0.6476], ["O", 0.7536, 0.5024, 0.836], ["O", 0.4847, 0.0345, 0.283], ["O", 0.7394, 0.3637, 0.7283], ["Al", 0.7621, 0.8661, 0.57], ["O", 0.6263, 0.5419, 0.3555], ["Al", 0.7243, 0.6237, 0.8298], ["O", 0.604, 0.6191, 0.7891], ["Al", 0.1461, 0.9055, 0.3775], ["O", 0.4703, 0.8333, 0.2193], ["O", 0.4203, 0.35, 0.5095], ["Al", 0.1471, 0.0576, 0.7492], ["Al", 0.7057, 0.3329, 0.3999], ["Al", 0.8518, 0.3137, 0.7064], ["O", 0.4245, 0.7223, 0.4678], ["O", 0.8988, 0.9399, 0.4243], ["O", 0.3839, 0.4102, 0.8186], ["O", 0.3759, 0.3364, 0.4028], ["O", 0.6083, 0.5973, 0.881], ["Al", 0.3961, 0.7359, 0.6826], ["O", 0.1245, 0.9337, 0.4429], ["Al", 0.2101, 0.3208, 0.8073], ["O", 0.4095, 0.6555, 0.8438], ["Al", 0.0426, 0.2174, 0.7027], ["O", 0.6189, 0.393, 0.6272], ["Al", 0.9824, 0.7507, 0.5843], ["Al", 0.1995, 0.6696, 0.595], ["Al", 0.0544, 0.6403, 0.7972], ["Al", 0.8403, 0.9093, 0.7907], ["O", 0.199, 0.227, 0.2863], ["O", 0.3757, 0.0276, 0.8704], ["O", 0.3918, 0.1988, 0.2255], ["Al", 0.2209, 0.2797, 0.6121], ["O", 0.726, 0.1041, 0.2404], ["O", 0.6509, 0.0143, 0.7397], ["Al", 0.6299, 0.986, 0.5033], ["O", 0.6194, 0.3792, 0.444], ["O", 0.2429, 0.6301, 0.659], ["Al", 0.7008, 0.656, 0.3058], ["Al", 0.4922, 0.1097, 0.8244], ["O", 0.8441, 0.7759, 0.8196], ["O", 0.8205, 0.3238, 0.638], ["O", 0.2421, 0.8036, 0.469], ["O", 0.4564, 0.6821, 0.3132], ["Al", 0.3097, 0.628, 0.792], ["O", 0.8903, 0.1838, 0.6829], ["O", 0.8025, 0.0108, 0.8197], ["Al", 0.4598, 0.7212, 0.5331], ["Al", 0.2913, 0.877, 0.7524], ["Al", 0.6668, 0.6608, 0.4078], ["O", 0.5395, 0.2267, 0.5355], ["O", 0.8515, 0.2606, 0.7744], ["Al", 0.9852, 0.9965, 0.6369], ["O", 0.9749, 0.6864, 0.756], ["O", 0.9796, 0.7867, 0.5158], ["Al", 0.8052, 0.069, 0.2952], ["Al", 0.8971, 0.4586, 0.5965], ["O", 0.297, 0.9165, 0.3648], ["Al", 0.2192, 0.3174, 0.4108], ["O", 0.5302, 0.2669, 0.8112], ["O", 0.8559, 0.7248, 0.4105], ["Al", 0.4547, 0.4706, 0.3599], ["Hf", 0.5969, 0.6708, 0.7163], ["O", 0.7056, 0.7088, 0.4744], ["O", 0.2655, 0.4483, 0.457], ["O", 0.5198, 0.8995, 0.3852], ["O", 0.508, 0.3846, 0.7249], ["O", 0.1436, 0.2619, 0.8678], ["Al", 0.6416, 0.0619, 0.3925], ["O", 0.4066, 0.6483, 0.7359], ["O", 0.3823, 0.8697, 0.6964], ["Hf", 0.7877, 0.1504, 0.6144], ["Al", 0.1234, 0.4711, 0.6599], ["O", 0.8211, 0.4733, 0.372], ["Hf", 0.3493, 0.6753, 0.2559], ["O", 0.0177, 0.4276, 0.7123], ["O", 0.2632, 0.0085, 0.5263], ["O", 0.8166, 0.9694, 0.6277], ["Al", 0.3483, 0.5922, 0.4182], ["O", 0.6495, 0.4795, 0.5412], ["Al", 0.7411, 0.0972, 0.795], ["O", 0.0602, 0.5101, 0.6033], ["O", 0.0049, 0.9657, 0.7822], ["Al", 0.4559, 0.3045, 0.4497], ["O", 0.3471, 0.7188, 0.5716], ["O", 0.7139, 0.1221, 0.54], ["O", 0.2267, 0.707, 0.2872], ["O", 0.0688, 0.7339, 0.3662], ["Al", 0.7158, 0.5616, 0.6154], ["Al", 0.0598, 0.1113, 0.3187], ["O", 0.5305, 0.1643, 0.687], ["H", 0.7516, 0.1814, 0.2221], ["H", 0.9996, 0.2136, 0.241], ["H", 0.4196, 0.1388, 0.2318], ["H", 0.56, 0.5834, 0.2392], ["H", 0.2032, 0.2908, 0.8957], ["H", 0.3558, 0.0733, 0.8952], ["H", 0.1506, 0.8225, 0.8615], ["H", 0.6042, 0.5491, 0.9115]]}, "structure_after_r2scan": {"lattice_angstrom": [[12.271, 0.0, 0.0], [-6.135, 10.627, 0.0], [0.0, 0.0, 25.717]], "sites_fractional": [["Mo", 0.13, 0.6097, 0.0532], ["Te", 0.7999, 0.2796, 0.9833], ["Te", 0.8012, 0.2786, 0.1226], ["Mo", 0.2985, 0.9429, 0.0553], ["Te", 0.9643, 0.6112, 0.9835], ["Te", 0.9666, 0.6116, 0.1246], ["Mo", 0.133, 0.1123, 0.0548], ["Te", 0.799, 0.7761, 0.9846], ["Te", 0.801, 0.7804, 0.125], ["Mo", 0.298, 0.4445, 0.0553], ["Te", 0.9678, 0.1106, 0.9828], ["Te", 0.9652, 0.1114, 0.1236], ["Mo", 0.4644, 0.7788, 0.0542], ["Te", 0.1337, 0.4445, 0.9832], ["Te", 0.1291, 0.4429, 0.1236], ["Mo", 0.4646, 0.2779, 0.0574], ["Te", 0.1331, 0.9449, 0.9851], ["Te", 0.1321, 0.9447, 0.1249], ["Mo", 0.6323, 0.6132, 0.0561], ["Te", 0.3015, 0.2789, 0.9863], ["Te", 0.2973, 0.2788, 0.1264], ["Mo", 0.8012, 0.9448, 0.053], ["Te", 0.4641, 0.6113, 0.9861], ["Te", 0.4638, 0.6132, 0.1253], ["Mo", 0.6348, 0.1117, 0.0535], ["Te", 0.298, 0.7785, 0.9838], ["Te", 0.295, 0.7731, 0.124], ["Mo", 0.8005, 0.4462, 0.0546], ["Te", 0.4658, 0.1132, 0.9872], ["Te", 0.4683, 0.109, 0.1249], ["Mo", 0.9657, 0.7771, 0.0546], ["Te", 0.63, 0.4432, 0.9878], ["Te", 0.6337, 0.446, 0.1262], ["Mo", 0.9662, 0.2769, 0.0526], ["Te", 0.6325, 0.944, 0.9832], ["Te", 0.6351, 0.9446, 0.1222], ["Al", 0.6313, 0.6182, 0.5256], ["O", 0.4242, 0.4162, 0.2965], ["O", 0.2919, 0.697, 0.3927], ["O", 0.0717, 0.0954, 0.6935], ["O", 0.7585, 0.2923, 0.4566], ["O", 0.0923, 0.1349, 0.5958], ["O", 0.6252, 0.8679, 0.5402], ["O", 0.9552, 0.2304, 0.4679], ["Al", 0.5764, 0.8245, 0.3432], ["Al", 0.5688, 0.9827, 0.2531], ["Al", 0.905, 0.649, 0.3652], ["O", 0.2048, 0.3515, 0.553], ["O", 0.7522, 0.8645, 0.7305], ["Al", 0.339, 0.4398, 0.5149], ["O", 0.7929, 0.1448, 0.3558], ["O", 0.1996, 0.4786, 0.7959], ["Al", 0.3593, 0.2485, 0.2856], ["O", 0.1588, 0.3497, 0.6597], ["O", 0.8787, 0.6011, 0.6045], ["O", 0.7208, 0.0384, 0.4443], ["O", 0.1352, 0.7669, 0.5725], ["Al", 0.4333, 0.3225, 0.7801], ["Hf", 0.8986, 0.1072, 0.4075], ["O", 0.1705, 0.193, 0.4699], ["O", 0.2634, 0.498, 0.2448], ["O", 0.499, 0.6072, 0.4084], ["Al", 0.229, 0.0876, 0.4713], ["O", 0.4738, 0.5894, 0.5354], ["O", 0.3725, 0.3084, 0.6106], ["O", 0.3885, 0.1512, 0.4517], ["Al", 0.0101, 0.8275, 0.79], ["O", 0.0797, 0.7774, 0.8427], ["Al", 0.6908, 0.3657, 0.5052], ["Al", 0.3812, 0.8348, 0.4393], ["Al", 0.8508, 0.2681, 0.5057], ["O", 0.0814, 0.2133, 0.3781], ["O", 0.9801, 0.8672, 0.6238], ["Al", 0.5936, 0.3325, 0.6903], ["O", 0.8967, 0.9683, 0.5255], ["Al", 0.2217, 0.7545, 0.3498], ["O", 0.8923, 0.0122, 0.3315], ["O", 0.8645, 0.7332, 0.3156], ["O", 0.9719, 0.1723, 0.2716], ["O", 0.9442, 0.2486, 0.563], ["Al", 0.034, 0.3936, 0.7813], ["O", 0.4439, 0.0156, 0.7696], ["O", 0.188, 0.9411, 0.7509], ["O", 0.7023, 0.7869, 0.3565], ["O", 0.2333, 0.7263, 0.78], ["O", 0.726, 0.7152, 0.5769], ["O", 0.6604, 0.1665, 0.8304], ["Hf", 0.7479, 0.3613, 0.8052], ["Hf", 0.0414, 0.1786, 0.5269], ["Al", 0.695, 0.9458, 0.6863], ["Al", 0.437, 0.0774, 0.3403], ["Al", 0.5053, 0.3426, 0.5742], ["O", 0.5898, 0.1776, 0.3792], ["Al", 0.2719, 0.4061, 0.2921], ["O", 0.0694, 0.9773, 0.3417], ["O", 0.64, 0.6387, 0.2455], ["Al", 0.5306, 0.038, 0.7054], ["O", 0.8357, 0.3985, 0.5375], ["O", 0.2825, 0.4559, 0.3596], ["Al", 0.4873, 0.5763, 0.8379], ["O", 0.3621, 0.162, 0.3368], ["O", 0.6856, 0.6261, 0.672], ["O", 0.4897, 0.9874, 0.4849], ["O", 0.265, 0.2161, 0.7717], ["Al", 0.1571, 0.8526, 0.5062], ["O", 0.9767, 0.4878, 0.8118], ["Al", 0.8928, 0.8398, 0.4726], ["Al", 0.8945, 0.8745, 0.3589], ["Al", 0.4314, 0.0876, 0.5063], ["O", 0.564, 0.7938, 0.6657], ["O", 0.0709, 0.2669, 0.7673], ["O", 0.6575, 0.9411, 0.297], ["O", 0.6372, 0.0323, 0.6465], ["O", 0.7604, 0.5108, 0.8347], ["O", 0.4937, 0.0478, 0.2848], ["O", 0.7433, 0.3719, 0.7279], ["Al", 0.7677, 0.8771, 0.5695], ["O", 0.6301, 0.5517, 0.357], ["Al", 0.7301, 0.6318, 0.8304], ["O", 0.6106, 0.6291, 0.7895], ["Al", 0.1518, 0.917, 0.377], ["O", 0.4735, 0.8446, 0.2205], ["O", 0.4256, 0.3615, 0.5096], ["Al", 0.1534, 0.0662, 0.7484], ["Al", 0.7119, 0.3445, 0.4003], ["Al", 0.8562, 0.3224, 0.7067], ["O", 0.4279, 0.732, 0.4682], ["O", 0.9019, 0.9509, 0.424], ["O", 0.3897, 0.4187, 0.8184], ["O", 0.3807, 0.3473, 0.4034], ["O", 0.6133, 0.5987, 0.8815], ["Al", 0.4031, 0.7455, 0.6816], ["O", 0.1288, 0.9441, 0.4425], ["Al", 0.2161, 0.3305, 0.8069], ["O", 0.4175, 0.6651, 0.8426], ["Al", 0.0464, 0.2258, 0.7029], ["O", 0.6251, 0.4038, 0.6271], ["Al", 0.9876, 0.7603, 0.5842], ["Al", 0.205, 0.6797, 0.5955], ["Al", 0.0617, 0.6501, 0.797], ["Al", 0.8473, 0.919, 0.7909], ["O", 0.205, 0.2363, 0.2868], ["O", 0.3683, 0.0313, 0.8638], ["O", 0.4112, 0.2182, 0.2281], ["Al", 0.2255, 0.2888, 0.6122], ["O", 0.7308, 0.1117, 0.2394], ["O", 0.6573, 0.025, 0.7388], ["Al", 0.6349, 0.9973, 0.5027], ["O", 0.6245, 0.3891, 0.4446], ["O", 0.2493, 0.6377, 0.6587], ["Al", 0.7026, 0.6637, 0.306], ["Al", 0.4954, 0.1165, 0.823], ["O", 0.8498, 0.7841, 0.8187], ["O", 0.826, 0.3339, 0.6383], ["O", 0.2456, 0.8127, 0.4693], ["O", 0.4582, 0.6922, 0.3137], ["Al", 0.3172, 0.6377, 0.7913], ["O", 0.8938, 0.1919, 0.6831], ["O", 0.8085, 0.0201, 0.8193], ["Al", 0.4653, 0.7324, 0.5333], ["Al", 0.2979, 0.8867, 0.751], ["Al", 0.67, 0.6714, 0.4081], ["O", 0.5446, 0.237, 0.536], ["O", 0.8555, 0.2695, 0.7746], ["Al", 0.9908, 0.0064, 0.6366], ["O", 0.9821, 0.6952, 0.7552], ["O", 0.9852, 0.7974, 0.5157], ["Al", 0.81, 0.08, 0.2941], ["Al", 0.9018, 0.469, 0.5971], ["O", 0.3022, 0.9264, 0.3651], ["Al", 0.2238, 0.3277, 0.411], ["O", 0.5364, 0.2751, 0.8097], ["O", 0.8638, 0.7381, 0.4102], ["Al", 0.4582, 0.4815, 0.3606], ["Hf", 0.6043, 0.6834, 0.7171], ["O", 0.7119, 0.719, 0.4742], ["O", 0.269, 0.4583, 0.4575], ["O", 0.5234, 0.9092, 0.3858], ["O", 0.5128, 0.3922, 0.7243], ["O", 0.1457, 0.2685, 0.8662], ["Al", 0.6461, 0.0718, 0.3912], ["O", 0.414, 0.6581, 0.7349], ["O", 0.3884, 0.879, 0.6946], ["Hf", 0.793, 0.1612, 0.614], ["Al", 0.1277, 0.4797, 0.6599], ["O", 0.8264, 0.4855, 0.3722], ["Hf", 0.3536, 0.6845, 0.2549], ["O", 0.022, 0.4358, 0.7121], ["O", 0.267, 0.0183, 0.5263], ["O", 0.8236, 0.9807, 0.6271], ["Al", 0.3514, 0.6021, 0.4184], ["O", 0.6548, 0.4904, 0.5413], ["Al", 0.7454, 0.1053, 0.7951], ["O", 0.065, 0.5209, 0.6036], ["O", 0.0114, 0.9741, 0.7815], ["Al", 0.4612, 0.3153, 0.4501], ["O", 0.3533, 0.7307, 0.5722], ["O", 0.7201, 0.1329, 0.5394], ["O", 0.2324, 0.7173, 0.2871], ["O", 0.0741, 0.7457, 0.3654], ["Al", 0.7206, 0.5725, 0.6156], ["Al", 0.0646, 0.1219, 0.3185], ["O", 0.5369, 0.1737, 0.6846], ["H", 0.7603, 0.1836, 0.2168], ["H", 0.0067, 0.2291, 0.2427], ["H", 0.4405, 0.1591, 0.2336], ["H", 0.5596, 0.5625, 0.2424], ["H", 0.2001, 0.28, 0.895], ["H", 0.3586, 0.0667, 0.8955], ["H", 0.1562, 0.834, 0.861], ["H", 0.607, 0.5451, 0.9104]]}, "definitions": "The barrier for holes is the channel's valence edge less the insulator's, and that for electrons is the insulator's conduction edge less the channel's. By our own rule, the glass's valence edge passes over one filled level for every 20 anions, which in oxides usually puts it 0.2 to 0.7 eV under the highest, and with nitrogen can put it further. Its conduction edge passes over up to as many empty levels that are spread over fewer than ten atoms.", "run_times": ["r²SCAN and HSE06 on the channel in our DFT code, 2 runs (3 to 12 atoms): 17 to 235 s each on 16 vCPUs (AMD EPYC, Intel Xeon).", "melt, quench and vibrations of the glass with PET-MAD, 6 runs (120 atoms): 1,011 to 3,952 s each on 4 vCPUs (AMD EPYC, Intel Xeon).", "r²SCAN relaxation of the glass in our DFT code, 6 runs (120 atoms): 106 to 282 s each on 16 vCPUs (AMD EPYC, Intel Xeon).", "levels of the glass in our DFT code, once with HSE06 and twice with dielectric-dependent PBE0, 6 runs (120 atoms): 231 to 403 s each on 16 vCPUs (AMD EPYC, Intel Xeon).", "melt and quench of the film with PET-MAD, 16 runs (175 atoms): 2,437 to 3,177 s each on 4 vCPUs (AMD EPYC).", "relaxation of the sheet on the film with PET-MAD and D3, 16 runs (211 atoms): 517 to 1,259 s each on 4 vCPUs (AMD EPYC).", "r²SCAN+rVV10 relaxation of the stack in our DFT code, 16 runs (211 atoms): 103 to 193 s each on 16 vCPUs (AMD EPYC, Intel Xeon)."]}